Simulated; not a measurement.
{"formula": "Cs2HfF6", "space_group": "P-3m1", "property": "the optical frequencies, with the atoms that move in each", "method": {"name": "lattice dynamics at Γ, starting from the crystal as relaxed in PBE0", "program": "our DFT code", "run_in": "PBE0", "as_run": ["Our DFT code calculated the vibrations at Γ by perturbation theory in PBE0, for the relaxed crystal."], "in_general": "The harmonic frequencies at the zone centre of the primitive cell are calculated in the ground state's own method and magnetic order, for a metal or an insulator. They leave out the longitudinal shift, anharmonicity and the rest of the zone, so they can't show that a crystal is stable. Against 15 or more crystals' measurements, r²SCAN's and HSE06's highest frequency was typically 2 or 3% off, more if soft. Our DFT code gives the force constants, or VASP the forces on displaced atoms, from which our own scripts take them. The scripts impose the crystal's symmetry and the acoustic sum rule, and find the modes."}, "notes": ["Our DFT code calculated the vibrations at Γ by perturbation theory in PBE0, for the relaxed crystal."], "values": {"lowest_optical_vibration_at_Γ_in_cm⁻¹": 46, "highest_vibration_at_Γ_without_the_longitudinal_shift_in_cm⁻¹": 580}, "structure": {"cell": {"a": 6.471, "c": 5.089}, "sites": [["Cs", "2d", "1/3", "2/3", 0.3084], ["Hf", "1a", 0, 0, 0], ["F", "6i", 0.1493, 0.8507, 0.7821]], "relaxed_in": "PBE0", "starting_structure": "a measured one from the Crystallography Open Database"}, "notes_on_the_results": {"notes": ["Optical vibrations at Γ in cm⁻¹, each with the element that has the largest share of its kinetic energy: 46 (100% Cs), 47 (100% F), 49 (52% Cs), 60 (×2, 67% Cs), 63 (×2, 52% Cs), 63 (×2, 67% F), 132 (×2, 100% F), 146 (100% F), 167 (74% F), 200 (×2, 72% F), 232 (×2, 100% F), 245 (100% F), 460 (86% F), 465 (×2, 83% F), 472 (×2, 100% F), 580 (100% F). In a polar crystal these are the transverse frequencies.", "Each element's frequency in cm⁻¹, if one of its atoms moved in every primitive cell, all in step, with the other atoms held, as a root mean square over sites and directions: Cs 51, Hf 211 and F 302. The root mean square of all the frequencies at Γ, with the three acoustic ones as zero, is 257 cm⁻¹."]}, "run_times": {"this_calculation": ["Our DFT code, PBE0 DFPT Γ-point phonons with their ground state (9 atoms, 60 k-points): 6.9 min on 32 vCPUs (AMD EPYC)."]}}